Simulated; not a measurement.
{"material": "amorphous SiO₂/largely crystalline HfO₂ with an oxide layer of 50% Be and 50% V", "family": "dipole layers between amorphous silica and largely crystalline hafnia", "design": {"dopant": "V", "codopant": "Be", "share": 50}, "added_cations_1e14_per_cm2": {"Be": 3.63, "V": 3.63}, "method": "Learned potentials made this structure. NEP89 quenched the two films, and PET-MAD relaxed them, and then, with every mass set to 25 u, melted the middle of the stack at 5000 K, held it at 3200 K for 4.5 ps, cooled it to 1400 K in 9 ps and then to 100 K, and relaxed it. r²SCAN at 500 eV (PAW, Γ point, dipole correction) then relaxed it for up to 12 steps, towards 0.12 eV/Å. Atoms tagged 0 stayed where the potentials put them, and those tagged 2 moved as one body. The undoped stacks' and crystalline oxides' values were calculated beforehand in the DFT code, with the same PAW files. A threshold shift is the vacuum step of a blank, which is the same stack with a layer of HfO₂, less this stack's.", "check_against_measurements": "This method missed its check: for six elements, differences between mean shifts were 0.32 V off, where 0.25 was allowed and predicting no change gives 0.44. That supports a large change's direction, and not its size. The other quantities are unchecked. No measured shift was compared for Be. No measured shift was compared for V.", "limits": "There is no silicon channel, gate metal or fixed charge, and the layer was put at the interface by hand. The potentials have no explicit long-range electrostatics. PET-MAD's energies favour large dipoles more than r²SCAN's do, so it probably exaggerates differences between layers. The slab's free faces can set its gap. The melt's height is fixed by an assumed volume for each oxide, which the added thickness mostly repeats.", "note": "This is one small glass. Its step scatters from glass to glass by 0.6 to 1.2 V, depending on the layer, so only the mean of many is a prediction. A state's shares are as the DFT code divides it among the atoms, and another division would give other shares.", "zero_of_the_shifts": "The blank only adds HfO₂ to HfO₂, which should shift nothing, yet its vacuum step lies 0.26 ± 0.05 V from that of the stack with no layer, for an unknown cause. So the zero of these shifts is unsure by about that much, and those from the blank were mostly more negative than the measured ones.", "threshold_shift_of_all_cells_V": {"mean": 0.004, "standard_error": 0.084, "cells": 123, "mean_from_the_stack_with_no_layer": 0.261}, "r2SCAN": {"vacuum_step_hafnia_less_silica_eV": 0.003, "slab_gap_eV": 1.328, "highest_filled_state_shares": {"O": 0.96, "Si": 0.0, "Hf": 0.04, "V": 0.0, "Be": 0.0}, "lowest_empty_state_shares": {"O": 0.27, "Si": 0.01, "Hf": 0.02, "V": 0.7, "Be": 0.01}, "threshold_shift_V": -1.68, "largest_force_left_eV_per_angstrom": 0.091, "dopants": {"Be": {"effective_coordination_number": 2.97, "oxygen_bond_angstrom": 1.573, "share_of_its_oxygens_on_Si": 0.23, "share_of_its_oxygens_on_Hf": 0.85}, "V": {"effective_coordination_number": 3.63, "oxygen_bond_angstrom": 1.717, "share_of_its_oxygens_on_Si": 0.07, "share_of_its_oxygens_on_Hf": 0.73}}, "Si_O_Si_bridges": 44, "oxygens_on_one_Si": 8, "O_O_bonds": 0}, "structure_from_the_learned_potentials": {"cell_angstrom": [10.5, 10.5, 29.0], "elements": "O O O O Si O O Si Si Si O O Si O O O O Si Si O O O O O Si Si O Si O O O O O Si Si Si O Si Si Si Si O O O O O O Si O O O O O O O O O O Si Si Si O O Si O O Si O O O Si O O O Hf O O Hf O O O Hf O O Hf O Hf Hf O O O O Hf Hf Hf O O O Hf Hf O O O O O O O Hf Hf Hf Hf O O Hf Hf O O O O Hf O O Hf Hf O Hf O Hf O O O Hf O O O O O O Hf O O O O O V O O V O Be O O Be O O O O O V Be V O O O Be O", "tags": "0100101111100111011011101001101010000000011100100110101000010000011011102121121212222122211211122112222222111111122211111211211212121212222212111111111111111111111111", "positions_angstrom": [[6.782, 2.084, 7.528], [9.78, 8.161, 10.438], [2.41, 1.189, 8.325], [6.141, 0.869, 5.288], [10.198, 8.523, 11.966], [6.708, 7.78, 6.556], [5.405, 5.763, 12.73], [0.569, 2.547, 11.323], [10.15, 4.922, 9.762], [6.367, 8.525, 11.702], [3.107, 5.964, 11.635], [4.824, 8.987, 5.409], [7.979, 6.825, 6.975], [5.649, 2.62, 14.442], [3.964, 3.433, 9.732], [0.794, 5.707, 10.594], [10.348, 5.186, 8.21], [2.369, 0.53, 9.802], [8.555, 7.245, 9.887], [9.706, 1.882, 7.93], [1.146, 1.2, 10.658], [10.243, 2.272, 12.698], [8.777, 5.657, 10.202], [5.014, 4.557, 7.725], [8.262, 0.254, 11.613], [10.426, 5.354, 6.594], [1.465, 5.712, 6.143], [1.735, 5.199, 11.781], [2.101, 9.462, 9.411], [2.702, 5.34, 8.42], [10.162, 3.389, 10.26], [10.083, 3.88, 6.038], [1.77, 3.576, 11.758], [9.359, 0.531, 8.765], [7.016, 2.098, 5.915], [4.957, 0.007, 6.016], [5.346, 5.989, 5.466], [6.513, 0.741, 8.385], [1.21, 9.049, 8.048], [5.143, 7.518, 6.076], [9.977, 2.309, 6.384], [7.24, 7.514, 10.773], [1.212, 8.419, 12.442], [1.116, 5.676, 13.227], [9.336, 6.486, 6.099], [7.905, 10.429, 8.404], [7.795, 1.374, 12.674], [2.366, 6.455, 7.293], [0.948, 1.643, 6.049], [6.889, 9.977, 11.231], [5.973, 1.496, 9.765], [7.331, 5.355, 7.164], [6.514, 8.342, 13.282], [8.602, 1.874, 5.575], [3.678, 0.96, 10.652], [1.222, 7.476, 7.839], [6.362, 3.542, 5.515], [3.753, 7.246, 6.939], [2.174, 0.802, 6.729], [4.62, 6.426, 11.436], [5.979, 4.816, 6.445], [10.334, 9.829, 8.324], [5.356, 10.391, 7.614], [4.13, 4.898, 9.041], [1.809, 9.721, 6.701], [4.999, 5.881, 9.964], [4.714, 2.223, 10.533], [3.577, 0.885, 5.909], [9.069, 0.868, 10.338], [4.833, 8.035, 11.397], [8.763, 2.468, 13.346], [8.545, 7.534, 8.294], [7.639, 5.553, 21.885], [3.775, 7.646, 14.845], [2.387, 6.672, 22.182], [2.278, 6.646, 19.925], [2.145, 9.582, 19.738], [9.389, 1.421, 22.183], [10.177, 9.512, 19.024], [7.637, 8.08, 21.693], [6.369, 0.25, 16.36], [4.137, 4.089, 23.282], [4.129, 2.832, 21.699], [5.888, 8.045, 23.645], [2.387, 1.424, 22.183], [8.018, 6.403, 17.464], [5.889, 6.671, 22.177], [4.137, 9.338, 23.28], [2.39, 5.238, 23.712], [10.185, 3.948, 17.842], [3.645, 0.576, 17.767], [0.634, 8.079, 21.696], [9.074, 5.362, 18.753], [9.471, 7.112, 16.23], [3.992, 10.447, 19.507], [5.891, 5.237, 23.706], [0.636, 2.83, 21.701], [7.707, 4.111, 19.348], [5.712, 7.017, 14.547], [5.888, 1.422, 22.182], [9.388, 2.794, 23.654], [2.385, 8.046, 23.651], [5.888, 10.486, 23.708], [2.389, 10.488, 23.71], [4.137, 0.307, 21.89], [7.637, 2.829, 21.698], [6.107, 8.072, 16.291], [8.944, 5.615, 13.618], [7.588, 2.22, 19.511], [10.134, 2.389, 16.748], [3.172, 5.708, 18.388], [5.797, 1.275, 19.958], [6.195, 6.734, 19.917], [0.637, 9.334, 23.28], [7.638, 9.334, 23.279], [9.388, 10.484, 23.71], [2.552, 7.771, 17.362], [3.502, 4.058, 19.242], [8.2, 3.928, 12.964], [0.687, 0.564, 19.527], [9.612, 6.695, 20.106], [7.638, 0.304, 21.892], [1.586, 4.592, 15.045], [6.837, 2.127, 16.05], [9.387, 8.043, 23.648], [0.698, 7.89, 19.503], [5.066, 6.04, 17.626], [7.639, 4.088, 23.278], [6.015, 3.455, 17.126], [9.387, 5.237, 23.708], [7.767, 6.513, 14.811], [0.638, 4.086, 23.285], [0.977, 1.126, 17.578], [5.887, 2.797, 23.65], [8.254, 1.839, 17.554], [0.638, 0.303, 21.89], [0.64, 5.552, 21.892], [2.386, 2.796, 23.655], [9.39, 6.67, 22.178], [4.129, 8.082, 21.696], [2.632, 1.58, 20.084], [4.137, 5.555, 21.891], [9.407, 1.498, 20.036], [10.049, 5.306, 15.225], [7.191, 9.294, 16.759], [9.348, 9.832, 12.378], [2.407, 5.082, 16.678], [5.96, 7.464, 18.494], [4.752, 8.563, 18.848], [5.551, 4.82, 16.673], [7.249, 8.923, 18.398], [0.92, 7.56, 15.102], [2.362, 0.468, 16.98], [3.331, 3.986, 13.949], [0.095, 6.816, 17.798], [0.928, 2.834, 15.325], [9.626, 7.309, 12.928], [2.268, 9.952, 15.804], [2.448, 8.271, 15.79], [0.894, 7.332, 13.507], [4.947, 3.881, 13.568], [8.74, 9.015, 16.073], [5.037, 2.996, 11.969], [8.69, 2.33, 15.0], [3.51, 2.934, 20.191], [5.431, 5.078, 15.113]]}, "structure_after_r2SCAN": {"cell_angstrom": [10.5, 10.5, 29.0], "elements": "O O O O Si O O Si Si Si O O Si O O O O Si Si O O O O O Si Si O Si O O O O O Si Si Si O Si Si Si Si O O O O O O Si O O O O O O O O O O Si Si Si O O Si O O Si O O O Si O O O Hf O O Hf O O O Hf O O Hf O Hf Hf O O O O Hf Hf Hf O O O Hf Hf O O O O O O O Hf Hf Hf Hf O O Hf Hf O O O O Hf O O Hf Hf O Hf O Hf O O O Hf O O O O O O Hf O O O O O V O O V O Be O O Be O O O O O V Be V O O O Be O", "tags": "0100101111100111011011101001101010000000011100100110101000010000011011102121121212222122211211122112222222111111122211111211211212121212222212111111111111111111111111", "positions_angstrom": [[6.782, 2.084, 7.528], [9.858, 8.067, 10.437], [2.41, 1.189, 8.325], [6.141, 0.869, 5.288], [10.286, 8.397, 11.977], [6.708, 7.78, 6.556], [5.511, 5.634, 12.712], [0.646, 2.498, 11.31], [10.201, 4.882, 9.767], [6.457, 8.437, 11.747], [3.165, 5.904, 11.715], [4.824, 8.987, 5.409], [7.979, 6.825, 6.975], [5.822, 2.421, 14.437], [4.005, 3.431, 9.745], [0.855, 5.64, 10.615], [10.348, 5.186, 8.21], [2.406, 0.502, 9.79], [8.604, 7.198, 9.881], [9.706, 1.882, 7.93], [1.175, 1.135, 10.648], [10.354, 2.228, 12.701], [8.822, 5.608, 10.19], [5.014, 4.557, 7.725], [8.346, 0.158, 11.632], [10.426, 5.354, 6.594], [1.465, 5.712, 6.143], [1.802, 5.119, 11.8], [2.131, 9.44, 9.391], [2.702, 5.34, 8.42], [10.228, 3.344, 10.256], [10.083, 3.88, 6.038], [1.874, 3.5, 11.717], [9.359, 0.531, 8.765], [7.016, 2.098, 5.915], [4.957, 0.007, 6.016], [5.346, 5.989, 5.466], [6.513, 0.741, 8.385], [1.21, 9.049, 8.048], [5.143, 7.518, 6.076], [9.977, 2.309, 6.384], [7.286, 7.466, 10.747], [1.298, 8.284, 12.467], [1.157, 5.506, 13.26], [9.336, 6.486, 6.099], [7.905, 10.429, 8.404], [7.915, 1.267, 12.713], [2.366, 6.455, 7.293], [0.948, 1.643, 6.049], [6.953, 9.905, 11.289], [6.002, 1.467, 9.769], [7.331, 5.355, 7.164], [6.7, 8.192, 13.306], [8.602, 1.874, 5.575], [3.708, 0.944, 10.634], [1.222, 7.476, 7.839], [6.362, 3.542, 5.515], [3.753, 7.246, 6.939], [2.174, 0.802, 6.729], [4.682, 6.352, 11.487], [5.979, 4.816, 6.445], [10.334, 9.829, 8.324], [5.356, 10.391, 7.614], [4.13, 4.898, 9.041], [1.809, 9.721, 6.701], [4.982, 5.894, 9.962], [4.752, 2.205, 10.536], [3.577, 0.885, 5.909], [9.098, 0.823, 10.348], [4.911, 7.961, 11.5], [8.885, 2.353, 13.384], [8.545, 7.534, 8.294], [7.95, 5.048, 21.928], [3.976, 7.392, 14.844], [2.698, 6.167, 22.225], [2.569, 6.18, 19.935], [2.446, 9.121, 19.824], [9.7, 0.915, 22.226], [10.522, 9.066, 18.994], [7.948, 7.574, 21.736], [6.529, -0.059, 16.304], [4.448, 3.583, 23.325], [4.44, 2.326, 21.742], [6.198, 7.539, 23.688], [2.698, 0.918, 22.226], [8.196, 6.119, 17.556], [6.2, 6.165, 22.22], [4.447, 8.832, 23.323], [2.701, 4.733, 23.755], [10.37, 3.577, 17.85], [3.925, 0.135, 17.843], [0.945, 7.573, 21.739], [9.247, 4.974, 18.785], [9.684, 6.856, 16.343], [4.291, 9.968, 19.567], [6.201, 4.731, 23.749], [0.946, 2.324, 21.744], [7.961, 3.632, 19.368], [5.929, 6.824, 14.54], [6.199, 0.916, 22.225], [9.699, 2.288, 23.697], [2.696, 7.54, 23.694], [6.198, 9.98, 23.752], [2.699, 9.982, 23.753], [4.448, -0.199, 21.933], [7.948, 2.323, 21.741], [6.302, 7.762, 16.341], [9.19, 5.447, 13.666], [7.892, 1.74, 19.585], [10.368, 2.008, 16.796], [3.474, 5.245, 18.433], [6.092, 0.802, 19.994], [6.533, 6.296, 19.932], [0.948, 8.829, 23.324], [7.949, 8.828, 23.322], [9.699, 9.978, 23.753], [2.767, 7.437, 17.361], [3.796, 3.592, 19.277], [8.297, 3.816, 13.057], [1.002, 0.118, 19.568], [9.915, 6.207, 20.153], [7.949, -0.201, 21.935], [1.74, 4.326, 15.1], [7.071, 1.818, 16.041], [9.698, 7.537, 23.691], [0.997, 7.44, 19.563], [5.332, 5.666, 17.648], [7.95, 3.582, 23.322], [6.292, 3.199, 17.044], [9.697, 4.731, 23.751], [7.98, 6.31, 14.842], [0.949, 3.58, 23.328], [1.263, 0.8, 17.644], [6.197, 2.291, 23.693], [8.469, 1.431, 17.547], [0.949, -0.203, 21.934], [0.95, 5.046, 21.935], [2.697, 2.29, 23.698], [9.7, 6.165, 22.222], [4.44, 7.576, 21.739], [2.939, 1.116, 20.132], [4.447, 5.05, 21.934], [9.712, 1.015, 20.064], [10.235, 5.086, 15.312], [7.361, 9.02, 16.799], [9.457, 9.732, 12.356], [2.638, 4.714, 16.713], [6.267, 7.053, 18.524], [5.003, 8.071, 18.914], [5.829, 4.56, 16.625], [7.418, 8.658, 18.443], [1.088, 7.368, 15.139], [2.642, 0.149, 17.057], [3.493, 3.79, 13.992], [0.32, 6.418, 17.839], [1.099, 2.566, 15.349], [9.71, 7.185, 12.925], [2.526, 9.682, 15.848], [2.66, 8.0, 15.82], [0.997, 7.209, 13.549], [5.117, 3.703, 13.611], [8.927, 8.752, 16.146], [5.153, 2.9, 11.963], [8.886, 2.116, 15.016], [3.822, 2.458, 20.236], [5.667, 4.867, 15.078]]}, "run_times": ["melt and quench of 2 cells with the learned potential PET-MAD, 64 runs (166 atoms): 1,975 to 5,824 s each on 4 vCPUs (AMD EPYC, Intel Xeon).", "r²SCAN relaxation, 127 runs (166 atoms): 112 to 1,187 s each on 16 vCPUs (AMD EPYC, Intel Xeon).", "HSE06 single point, 4 runs (166 atoms): 580 to 856 s each on 16 vCPUs (AMD EPYC, Intel Xeon)."]}